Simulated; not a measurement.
{"formula": "CsNaTiF6", "space_group": "Pbcm", "property": "band gap", "method": {"name": "HSE06, without phonons or spin–orbit coupling, but for the values that name the coupling", "program": "dft", "known_error": "We have no test on such crystals, and in our tests on other compounds of early transition metals HSE06 was usually wider than the measured gap, mostly an edge of absorption, by 0.4 to 1.0 eV."}, "notes": ["Coordinates of k are in the reciprocal axes of the conventional cell."], "structure": {"cell": {"a": 6.591, "b": 10.915, "c": 8.315}, "sites": [["Cs", "4c", 0.1675, 0.25, 0], ["Na", "4d", 0.2964, 0.5697, 0.25], ["Ti", "4d", 0.273, 0.9233, 0.25], ["F", "4d", -0.002, 0.4751, 0.25], ["F", "4d", 0.182, 0.7606, 0.25], ["F", "4d", 0.3601, 0.0882, 0.25], ["F", "4d", 0.4522, 0.3771, 0.25], ["F", "8e", 0.2697, 0.5751, 0.5258]], "relaxed_in": "r²SCAN", "starting_structure": "a calculated one from the Materials Cloud three-dimensional crystals database, as copied in the data set Massive Atomic Diversity"}, "values": {"band_gap_eV": 7.06, "gap_type": "direct", "valence_top_at": "zone-boundary point k = (0.5, 0, 0)", "conduction_bottom_at": "zone-boundary point k = (0.5, 0, 0)", "least_direct_gap_eV": 7.06, "band_gap_with_spin_orbit_eV": 7.05}, "ground_state": {"method": "r²SCAN", "program": "dft", "energy_above_hull_meV_per_atom": 0, "band_gap_eV": 5.39, "magnetic_order": "none"}, "notes_on_the_results": {"notes": ["The conduction bands are as low at Γ, to within 0.01 eV.", "The gap with spin–orbit coupling is HSE06's, less the 0.01 eV that the coupling takes from the gap in r²SCAN on this structure."]}, "run_times": {"this_property": ["HSE06 single point with band energies (36 atoms, 12 k-points, bands at 6 k-points): 35 s on 16 vCPUs (AMD EPYC).", "r²SCAN+SOC single point with band energies (36 atoms, 24 k-points, with a search for the band edges over many further k-points): 32 s on 16 vCPUs (AMD EPYC).", "Together these used 18 vCPU-minutes.", "Of these, the runs added for a study of the band edges with spin–orbit coupling (methods run: r²SCAN+SOC) used 8.5 vCPU-minutes.", "A calculation may also rest on runs that weren't added for it."]}}